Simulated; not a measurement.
{"formula": "Sr5RhCl5", "space_group": "C2/m", "property": "relaxed structure and formation energy", "method": {"name": "r²SCAN+rVV10", "program": "dft"}, "notes": ["The hull is built from a list of measured and predicted phases of these elements, in the same method. Most of those were relaxed by a learned potential and then loosely by DFT, which in a few left the potential's cell as it was.", "In our tests the cohesive energies of 22 transition metals missed by 0.4 eV per atom on average, and a compound carries its elements' errors in proportion.", "A label such as Sr1 counts that element's sites, in the structure's order.", "The formation energy is relative to fcc Sr (ferromagnetic in r²SCAN+rVV10, unlike the real metal; the moments lower that metal by about 8 meV per Sr atom), fcc Rh and Cl₂ molecules.", "Our list of phases has no other structure of this formula, so none was compared.", "Its gap is called direct or indirect in the zone of the magnetic cell, which is twice as large as the crystal's primitive cell and folds its bands.", "r²SCAN+rVV10 can choose the wrong magnetic order, or give one to a crystal that really has none."], "caution": "Some of these results are doubtful; see the notes after them.", "values": {"formation_energy_eV_per_atom": -1.972, "energy_above_hull_meV_per_atom": 82, "cohesive_energy_eV_per_atom": 3.98, "band_gap_eV": 0.15, "gap_is_direct": false, "least_direct_gap_eV": 0.33, "density_g_per_cm3": 3.39, "volume_Å3_per_atom": 32.0, "magnetic_order": "antiferromagnetic", "kind_of_order_is_decided_in_this_method": true, "net_moment_μB_per_formula_unit": 0.0, "dimensions_of_bonding": 3, "is_polar": false, "nearest_neighbours_Å": {"Sr–Rh": 2.75, "Sr–Cl": 3.0}, "neighbours": {"Sr1": "2 Rh at 2.96 Å (180° apart) and 4 Cl (2 at 3.27 and 2 at 3.66 Å)", "Sr2 and Sr3": "1 Rh at 2.75 to 2.97 Å and 5 Cl at 3.00 to 3.08 Å", "Rh": "6 Sr (2 at 2.75, 2 at 2.96 and 2 at 2.97 Å) [octahedron]", "Cl1": "4 Sr (2 at 3.00 and 2 at 3.04 Å)", "Cl2": "5 Sr (3 at 3.04, 1 at 3.07 and 1 at 3.27 Å)", "Cl3": "5 Sr (4 at 3.02 to 3.08 and 1 at 3.66 Å)"}, "shortest_distances_of_other_pairs_Å": {"Sr–Sr": 3.95}, "lowest_mixture_of_other_formulas": [{"formula": "SrCl2", "space_group": "Pnma", "share_of_atoms": 0.682, "formation_energy_eV_per_atom": -2.932, "structure_is_by_analogy": true}, {"formula": "Sr5Rh2", "space_group": "C2/c", "share_of_atoms": 0.318, "formation_energy_eV_per_atom": -0.172, "structure_is_from": "Alexandria"}], "energy_above_that_mixture_meV_per_atom": 82}, "structure": {"cell": {"a": 14.199, "b": 5.921, "c": 8.708, "beta": 105.9}, "sites": [["Sr", "2a", 0, 0, 0], ["Sr", "4i", 0.3502, 0, 0.6856], ["Sr", "4i", 0.3609, 0, 0.1658], ["Rh", "2b", 0, 0.5, 0], ["Cl", "2d", 0, 0.5, 0.5], ["Cl", "4i", 0.1912, 0, 0.8586], ["Cl", "4i", 0.2107, 0, 0.3546]], "relaxed_in": "r²SCAN+rVV10", "before_relaxation": {"source": "a guess, made by putting other elements into a known structure and scaling its cell", "space_group": "C2/m", "cell": {"a": 14.446, "b": 6.206, "c": 8.752, "beta": 109.2}, "sites": [["Sr", "2a", 0, 0, 0], ["Sr", "4i", 0.358, 0, 0.7068], ["Sr", "4i", 0.3649, 0, 0.1435], ["Rh", "2b", 0, 0.5, 0], ["Cl", "2d", 0, 0.5, 0.5], ["Cl", "4i", 0.1747, 0, 0.8335], ["Cl", "4i", 0.1962, 0, 0.3305]]}}, "notes_on_the_results": {"notes": ["DFT reaches this structure both by itself and after a learned potential has taken the relaxation's first steps. No distortion of lower symmetry was looked for, except any that an order of spins or orbitals brings, so the crystal may be unstable against one.", "Through its 4 Cl, Sr1 shares edges with 2 Sr, and corners with 12 Sr (Sr–Cl–Sr 76 to 173°). Through its 5 Cl, Sr2 shares edges with 5 Sr, and corners with 9 Sr (Sr–Cl–Sr 76 to 180°). Through its 5 Cl, Sr3 shares edges with 6 Sr, and corners with 7 Sr (Sr–Cl–Sr 79 to 180°). That count leaves out Rh.", "The SrCl₂ in the mixture lies 9 meV per atom below a measured form, which is in space group Fm-3m (COD 1541509).", "In r²SCAN+rVV10, a gap as narrow as this crystal's is often half the real one, or less."], "on_the_method": {"known_error": "On compounds with a large volume per atom in our tests, it missed measured formation enthalpies by 0.06 eV per atom and volumes by 1.7% on average. Its competing phases and elements may have used any of our builds. Put on one zero, their energies agreed within 0.13 meV per atom in nine of ten, but about one magnetic run in fifty ended in another state."}}, "run_times": {"relaxation_and_ground_state": ["The learned potential PET-MAD, first guess at the structure, which DFT may not use (11 atoms): 16 s on 4 vCPUs (Intel Xeon).", "r²SCAN+rVV10 single point, 3 runs (11 atoms): from 17 s (50 k-points, light settings) to 30 s (30 k-points, spin-polarised) on 4 vCPUs (Intel Xeon), summing to 74 s.", "r²SCAN+rVV10 single point, 16 runs: from 4 s (11 atoms, 50 k-points, spin-polarised, light settings) to 42 s (22 atoms, 60 k-points, spin-polarised) on 16 vCPUs, summing to 4.7 min.", "r²SCAN+rVV10 relaxation, 4 runs: from 15 s (22 atoms, 32 k-points, spin-polarised, 4 steps) to 26 s (11 atoms, 120 k-points, spin-polarised, 9 steps) on 16 vCPUs, summing to 76 s.", "r²SCAN+rVV10 single point with band energies, 3 runs (22 atoms, 60 k-points, spin-polarised): from 38 s (bands at 15 k-points) to 2.2 min (bands at 132 k-points) on 16 vCPUs (Intel Xeon), summing to 4.3 min.", "Together these used 2.8 vCPU-hours."]}}